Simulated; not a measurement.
{"formula": "SrNi2As2", "space_group": "P4/nmm", "property": "optical response and colour of a metal", "method": {"name": "r²SCAN", "program": "dft", "known_error": "In our tests on 21 metals, its reflectance near 633 nm missed the measured one by 4 percentage points in the median, but by 19 to 28 in copper, TiN and AuAl₂, and in an earlier test by 38 in VN."}, "notes": ["The spectrum is that of independent particles, without local fields or spin–orbit coupling. The free electrons' damping isn't calculated, but taken as 0.1 eV. The transitions between bands are smeared by 0.1 eV, and their lifetimes, which would smooth peaks and dips, are left out.", "A reflectance is a flat surface's at normal incidence, and the colour is that of its mirror reflection in daylight. They and ε are means over polarisations. The film is free-standing and has that mean ε, and the sunlight is AM1.5G. The sphere is far smaller than the wavelength, and a value for a range is a mean over photon energy. The dip is the lowest clear local minimum from 390 to 750 nm, and its place is only rough.", "The lowest plasmon is taken as the first energy at which ε₁ rises through zero with an ε₂ under 2, or under 5 if that zero is sharp. The strongest peak of energy loss can lie far higher. Over 8 eV ε₁ often grazes zero, so the plasmon can be many eV wide, and another zero could have counted. Its energy hasn't been tested against measurement."], "caution": "The crystal's structure or ground state is in some doubt; see the notes after the results.", "structure": {"origin_choice": 2, "cell": {"a": 4.228, "c": 9.621}, "sites": [["Sr", "2c", 0.25, 0.25, 0.2489], ["Ni", "2a", 0.75, 0.25, 0], ["Ni", "2c", 0.25, 0.25, 0.6167], ["As", "2b", 0.75, 0.25, 0.5], ["As", "2c", 0.25, 0.25, 0.8735]], "relaxed_in": "r²SCAN", "starting_structure": "a calculated one from the Alexandria database"}, "values": {"unscreened_plasma_energy_of_free_electrons_eV": 3.94, "least_unscreened_plasma_energy_over_polarisations_eV": 2.45, "polarisation_of_plasmon_and_onset": "across c", "lowest_plasmon_eV": 15.63, "interband_onset_eV": null, "reflectance_percent": {"450 nm": 24, "550 nm": 45, "633 nm": 52, "650 nm": 53}, "permittivity_at_633_nm": {"ε1": -4.1, "ε2": 9.1}, "dip_in_reflectance": {"wavelength_nm": 460, "reflectance_percent": 24}, "interband_ε2": {"0.5 eV": 55, "0.75 eV": 44, "1 eV": 29, "1.25 eV": 18, "1.5 eV": 12, "2 eV": 8.7, "3 eV": 6.1, "5 eV": 7.5}, "plasmonic_quality_−ε1/ε2_at_633_nm": 0.45, "colour_CIELAB": {"L*": 72, "a*": 1, "b*": 23, "C*": 23}, "sunlight_absorbed_by_an_opaque_piece_percent": 43, "daylight_through_a_10_nm_film_percent": 49, "width_of_hyperbolic_range_eV": 0.0, "absorption_of_a_small_sphere_in_water_um2_per_um3": {"400 to 700 nm": 27, "700 to 1350 nm": 7.8}, "mean_interband_ε2_from_800_to_2500_nm": 30}, "ground_state": {"method": "r²SCAN", "program": "dft", "energy_above_hull_meV_per_atom": 27, "magnetic_order": "none"}, "notes_on_the_results": {"notes": ["The free electrons' plasma energy is 3.94 eV (4.5 across c and 2.5 along c). The plasmon is given for light polarised across c, where the crystal conducts best. That polarisation's ε₁ first rises through zero at 2.57 eV, but with an ε₂ of 5.9 that is too damped to count as a plasmon. The lowest zero that is sharp, or has little loss, is the plasmon at 15.63 eV.", "Up to 8 eV, the mean ε₂ of the transitions between bands has local peaks of 10 at 4.5 eV and 9.2 at 6.8 eV. For light polarised across c, the ε₂ of the transitions between bands is already over 1 at 0.3 eV, the lowest energy that is looked at, so no onset is given. A clear window, in which it stays under 1 just above the plasmon, is looked for only where the plasmon lies under 5 eV.", "At 633 nm, by axis, ε is −5.1 + 10i across c and −2.0 + 7.1i along c. Depending on the polarisation, it reflects 56% across c and 44% along c, a contrast of 12 points.", "Between 0.5 and 5 eV, a small sphere of it in water absorbs with its most prominent peak at 2.37 eV, where its cross-section for each volume is 36 μm² per μm³ and ε is −0.54 + 4.4i for the polarisation that absorbs most. By 5 eV that cross-section has risen further, to 61. The sphere's plasmon needs ε₁ near −3.5 and a small ε₂.", "From 4.52 eV to 4.88 eV, ε₁ is negative for one polarisation and positive for another, and that is the widest of several such stretches. But to count as hyperbolic it has to be larger in size than ε₂ in both, and no such range is 0.05 eV wide. Within that stretch it comes nearest at 4.77 eV, where ε is −0.49 + 8.3i across c and 0.59 + 10i along c.", "The remaining notes are on the crystal's structure and ground state.", "The crystal lies 27 meV per atom above another structure of this formula, one from the Materials Project in space group I4/mmm."]}, "run_times": {"this_property": ["r²SCAN single point with independent-particle optics (10 atoms, 384 k-points, 192-point k-mesh for the optics, 160 bands, k·p interpolation between the k-points): 2.9 min on 4 vCPUs (Intel Xeon)."]}}